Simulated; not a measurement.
{"formula": "ScNi2Si3", "space_group": "I4/mmm", "property": "phonon-limited electrical resistivity", "method": {"name": "An attempt at harmonic phonons and their coupling to each spin's electrons by linear response in PBEsol, without spin–orbit coupling", "program": "dft", "known_error": "It leaves out magnons and disorder of the spins, and in our tests it gave 0.24 to 0.79 times the measured resistivities of seven magnets that are ordered at 300 K, and Fe's current a polarisation of 21%, against 77% measured in a film (arXiv:2412.20531)."}, "notes": ["It's in PBEsol since we don't run r²SCAN's linear response on magnets."], "caution": "The crystal's structure or ground state is in some doubt; see the notes after the results.", "values": {"resistivity_300K_microohm_cm": null}, "structure": {"cell": {"a": 3.773, "c": 23.647}, "sites": [["Sc", "4e", 0, 0, 0.1499], ["Ni", "4d", 0, 0.5, 0.25], ["Ni", "4e", 0, 0, 0.4005], ["Si", "4e", 0, 0, 0.3061], ["Si", "8g", 0, 0.5, 0.05]], "relaxed_in": "r²SCAN", "starting_structure": "a calculated one from the Materials Project"}, "ground_state": {"method": "r²SCAN", "program": "dft", "energy_above_hull_meV_per_atom": 12, "magnetic_order": "ferromagnetic", "kind_of_order_is_decided_in_this_method": false}, "notes_on_the_results": {"notes": ["No value is given. PBEsol loses its moments, so the response would be of another state than the ground state's. Either state may be the real one.", "The remaining notes are on the crystal's structure and ground state.", "The magnetic order is undecided, since the lowest states are too close to rank with confidence. DFT often gives a metal weak moments that the real one lacks, so this one's may not be real."]}, "run_times": {"this_property": ["PBEsol single point, 3 runs (12 atoms): from 8 s (49 k-points, spin-polarised) to 28 s (675 k-points, spin-polarised) on 4 vCPUs (AMD EPYC), summing to 50 s.", "PBEsol relaxation (12 atoms, 256 k-points, 5 steps): 14 s on 4 vCPUs (AMD EPYC).", "Together these used 4.3 vCPU-minutes."]}}